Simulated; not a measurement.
{"material": "AlN with Ca on 16.7% of the cation sites and Zr on 16.7% of the cation sites, as a (0001) film at -3% biaxial strain", "series": ["AlN with 8 X on cation sites and 8 Zr on cation sites, in a cell of 48 formula units, as a film at -3% strain: the element X changes", "AlN with 8 Ca on cation sites and 8 X on cation sites, in a cell of 48 formula units, as a film at -3% strain: the element X changes", "AlN with n Ca on cation sites and n Zr on cation sites, in a cell of 48 formula units, as a film at -3% strain: the number n changes", "AlN with 8 Ca on cation sites and 8 Zr on cation sites, in a cell of 48 formula units, as a film: the strain changes"], "method": "Plane-wave PAW DFT in our DFT code, with static nuclei, in a neutral periodic cell of 48 formula units, Al32Ca8Zr8N48. Structures were searched with the learned potential PET-MAD, which also proposed the steps, and relaxed on r²SCAN+rVV10's forces at the k-point (¼, ¼, ¼). Values in r²SCAN, PBEsol and LDA are each relaxed again in that functional, on its own lattice, and HSE06's are single points on the r²SCAN+rVV10 structures. Energies, gaps and charges are taken on four k-points that include Γ, after a search for lower electronic states, which also tries spin in the main method, and in the others if the gap is narrow. A gap is between the last filled and the first empty level there, a defect's included. The smooth cutoff is centred at 570 eV, or 510 eV in HSE06. The film is a bulk cell with no surfaces, whose plane is held at this strain from the same composition's stress-free wurtzite phase (positive is tensile). Its height is free. The cations are in one fixed quasi-random arrangement. Coordinations are Hoppe's effective ones, with their weighted bond lengths. The dopants' and vacancies' sites aren't searched again in the reversed state, so it can differ in energy. Uniform reversal is a climbing elastic band on which the columns of atoms along c are held in step. The atoms are otherwise free. A barrier is its top over the starting state. That top wasn't tested for a second unstable direction, so a lower way may lie beside it. The polarisation is half the charge that a reversal moves along c, by Berry phases. Those phases, and the images' and the reversed state's energies, are at (¼, ¼, ¼). The steepest slope is the field along c at which the band's own path would run downhill throughout. Nothing is relaxed in a field, so it only estimates the intrinsic coercive field. Real films switch by nuclei and moving walls, at lower fields. The free path holds no atoms, and its barrier depends on the cell's size. It was searched with PET-MAD, on which its way between the saddles rests. The other methods have only the saddle that is highest in the main one.", "known_errors": ["The checks against measurements give mean differences, for r²SCAN+rVV10 unless another method is named. Our marks were set beforehand. A value's is in brackets, and changes between compositions or stresses have to be within 50% of their size, with 80% going the right way.", "The polarisation, against the remanent one of AlScN, AlBN, AlYN, AlGdN, GaScN and ZnMgO films: 7% off on 15 values (mark 10%); the changes are 37% off; 6 of 6 go the right way. This met our marks.", "The steepest slope of a uniform reversal's energy against its polarisation, in stress-free cells, against alloy films' coercive fields: 4.0 times as large on 9 values (mark 50%). This missed our marks. In clamped AlScN it's 6 times. Films switch by nuclei and moving walls.", "That slope's relative changes, against those of coercive fields: the changes are 39% off; 12 of 14 go the right way. This met our marks.", "Barriers have no measured values. Other dopants weren't checked, nor the effects of vacancies.", "VASP's r²SCAN+rVV10 differs by 1% on 6 barriers (of 228 meV per formula unit on average).", "In undoped crystals, on 24 barriers (of 409 meV per formula unit on average), the differences from the RPA are 3% for r²SCAN+rVV10, 4% for r²SCAN, 8% for PBEsol, 4% for LDA and 2% for HSE06.", "The free path is searched twice, the second time harder, and the lower sound one is kept. ", "Our DFT code warns that the Berry phases' mesh is coarse, but 2×2×4 k-points changed 7 polarisations by 0.2% at most.", "Another quasi-random arrangement of the dopants changed 12 uniform barriers by 4% on average, and 19 meV per formula unit at most."], "doubts": ["Some of these results are doubtful; see the notes after them."], "starting_state": {"r²SCAN+rVV10": {"a_A": 3.206, "c_A": 5.302, "c_over_a": 1.654, "mean_u": 0.3768, "least_and_most_buckling_of_a_column_A": [0.35, 0.83], "volume_per_cation_site_A3": 23.6, "by_element": {"Al": {"coordination": 3.9, "bond_A": 1.891, "bader_charge_e": 2.49}, "Ca": {"coordination": 4.0, "bond_A": 2.257, "bader_charge_e": 1.42}, "Zr": {"coordination": 3.9, "bond_A": 2.051, "bader_charge_e": 2.25}, "N": {"coordination": 3.5, "bond_A": 1.928, "bader_charge_e": -2.27}}, "mean_stress_in_the_plane_GPa": -8.8}, "gap_eV": {"r²SCAN+rVV10": 1.96, "HSE06": 2.71}}, "uniform_reversal": {"by the layered hexagonal structure": {"motion": "Each buckled layer flattens, and buckles the other way.", "barrier_meV_per_formula_unit": {"r²SCAN+rVV10": 449.3, "r²SCAN": 440.6, "PBEsol": 421.8, "LDA": 439.8, "HSE06": 438.5}, "polarisation_uC_per_cm2": {"r²SCAN+rVV10": 128.3, "r²SCAN": 127.9, "PBEsol": 127.6, "LDA": 129.4}, "reversed_state's_energy_meV_per_formula_unit": {"r²SCAN+rVV10": -15.8, "r²SCAN": -14.2, "PBEsol": -13.9, "LDA": -15.8}, "no_field": "In r²SCAN+rVV10, r²SCAN, PBEsol and LDA the band takes another way, or is too irregular for one.", "r²SCAN+rVV10": {"anions'_mean_travel_against_the_cations_A": 1.292, "effective_charge_of_an_anion_over_that_travel_e": -2.92, "images": {"charge_switched_uC_per_cm2": [0.0, 0.7, 1.7, 4.2, 10.0, 21.6, 37.8, 56.8, 77.6, 98.8, 116.7, 127.4, 135.0, 141.6, 141.7, 144.7, 149.2, 156.3, 180.1, 204.7, 226.7, 243.9, 253.2, 256.2, 256.9, 256.9, 256.5], "energy_meV_per_formula_unit": [0.0, 4.9, 17.8, 43.4, 93.5, 174.6, 267.9, 353.6, 413.2, 440.1, 444.7, 414.5, 449.4, 429.8, 419.8, 424.9, 426.8, 427.6, 413.3, 347.6, 239.8, 134.7, 68.1, 31.0, 4.5, -10.7, -15.8], "largest_force_left_eV_per_A": 0.07}}, "top": {"r²SCAN+rVV10": {"a_A": 3.206, "c_A": 5.559, "c_over_a": 1.734, "mean_u": 0.5034, "least_and_most_buckling_of_a_column_A": [-0.04, 0.04], "volume_per_cation_site_A3": 24.75, "by_element": {"Al": {"coordination": 3.4, "bond_A": 1.838, "bader_charge_e": 2.47}, "Ca": {"coordination": 4.3, "bond_A": 2.323, "bader_charge_e": 1.44}, "Zr": {"coordination": 4.3, "bond_A": 2.087, "bader_charge_e": 2.32}, "N": {"coordination": 2.9, "bond_A": 1.879, "bader_charge_e": -2.27}}, "mean_stress_in_the_plane_GPa": -11.1}, "gap_eV": {"r²SCAN+rVV10": 1.74, "HSE06": 2.36}}}}, "lowest_free_path_found": {"search": "PET-MAD relaxed 10 paths, towards 1 reversed state. The one that was kept, by its r²SCAN+rVV10 top, began as the route by the layered hexagonal structure, taken by single columns. It has 18 high summits in PET-MAD, of which r²SCAN+rVV10 refined 1.", "barrier_meV_per_formula_unit": {"r²SCAN+rVV10": 37.1, "r²SCAN": 33.8, "PBEsol": 39.7, "LDA": 40.7, "HSE06": 33.0}, "r²SCAN+rVV10": {"barrier_eV_per_cell": 1.78, "barrier_over_the_lowest_uniform_one": 0.08, "columns_at_the_top": {"under a fifth of the way": 7, "on their way": 2, "over four fifths of the way": 15}}, "top": {"r²SCAN+rVV10": {"a_A": 3.206, "c_A": 5.409, "c_over_a": 1.687, "mean_u": 0.5469, "least_and_most_buckling_of_a_column_A": [-0.88, 0.84], "volume_per_cation_site_A3": 24.08, "by_element": {"Al": {"coordination": 3.9, "bond_A": 1.884, "bader_charge_e": 2.49}, "Ca": {"coordination": 4.1, "bond_A": 2.285, "bader_charge_e": 1.43}, "Zr": {"coordination": 3.9, "bond_A": 2.067, "bader_charge_e": 2.29}, "N": {"coordination": 3.4, "bond_A": 1.92, "bader_charge_e": -2.28}}, "mean_stress_in_the_plane_GPa": -7.3}, "gap_eV": {"r²SCAN+rVV10": 2.42, "HSE06": 3.08}}}, "changes": {"from": "AlN with Ca on 16.7% of the cation sites and Zr on 16.7% of the cation sites, as a (0001) film at 0% biaxial strain", "the barrier to uniform reversal by the layered hexagonal structure, in meV per formula unit": {"r²SCAN+rVV10": 142.1, "r²SCAN": 126.0, "PBEsol": 155.9, "LDA": 175.6, "HSE06": 133.4, "methods_agree_on_the_sign": "yes"}, "the barrier on the lowest free path found, in meV per formula unit": {"r²SCAN+rVV10": 4.2, "r²SCAN": 5.8, "PBEsol": 5.4, "LDA": 2.6, "HSE06": 7.4, "methods_agree_on_the_sign": "yes"}, "the polarisation that reverses by the layered hexagonal structure, in μC/cm²": {"r²SCAN+rVV10": 17.2, "r²SCAN": 16.7, "PBEsol": 17.7, "LDA": 18.6, "methods_agree_on_the_sign": "yes"}}, "r²SCAN+rVV10_structure_at_the_top_by_the_layered_hexagonal_structure": {"cell_A": [[9.619, 0.0, 0.0], [0.0, 11.107, 0.0], [0.0, 0.0, 11.119]], "fractional_positions": {"Al": "0.9724 0.0345 0.8707; 0.1749 0.2504 0.9646; 0.0158 0.1441 0.2801; 0.9956 0.9920 0.5217; 0.1710 0.2583 0.4871; 0.9843 0.1848 0.6474; 0.1510 0.4233 0.6954; 0.0083 0.6861 0.1422; 0.1633 0.9087 0.2565; 0.9870 0.5000 0.4525; 0.0003 0.6681 0.7732; 0.1744 0.9209 0.6873; 0.3420 0.1606 0.2391; 0.4975 0.3996 0.2330; 0.5379 0.2475 0.5065; 0.3359 0.4915 0.9793; 0.4790 0.7376 0.0140; 0.5120 0.9231 0.2771; 0.5211 0.7434 0.4267; 0.5053 0.9151 0.6438; 0.8379 0.2132 0.9861; 0.6726 0.1530 0.2265; 0.6790 0.0047 0.4777; 0.8312 0.2474 0.4346; 0.7071 0.1407 0.7476; 0.8359 0.4121 0.7301; 0.6643 0.5115 0.9537; 0.8462 0.9380 0.1863; 0.6907 0.5048 0.4801; 0.8383 0.7504 0.4665; 0.7022 0.6792 0.7297; 0.8109 0.9211 0.6828", "Ca": "0.1496 0.4023 0.2397; 0.2238 0.0152 0.0306; 0.3265 0.0267 0.4567; 0.3358 0.1684 0.7323; 0.5138 0.4000 0.7296; 0.3878 0.6698 0.7492; 0.5366 0.9985 0.8989; 0.8338 0.8155 0.9442", "Zr": "0.9970 0.4863 0.9627; 0.1956 0.7790 0.9245; 0.1700 0.7239 0.5287; 0.5227 0.2543 0.9898; 0.3308 0.6556 0.2335; 0.3504 0.4781 0.4819; 0.8176 0.3977 0.1815; 0.6909 0.6701 0.1967", "N": "0.0191 0.9991 0.2064; 0.1813 0.2151 0.2909; 0.9954 0.1544 0.4738; 0.1437 0.4205 0.4534; 0.0043 0.0184 0.6914; 0.1386 0.2675 0.6657; 0.0159 0.1714 0.9596; 0.1814 0.4068 0.9877; 0.9656 0.5245 0.1628; 0.1523 0.7508 0.2281; 0.9893 0.6582 0.4684; 0.1525 0.9022 0.5111; 0.9975 0.4983 0.7576; 0.1628 0.7503 0.7266; 0.0161 0.6662 0.9535; 0.0631 0.9094 0.9380; 0.3354 0.9929 0.2592; 0.4957 0.2430 0.1980; 0.3571 0.2220 0.5078; 0.5489 0.4111 0.5154; 0.3487 0.9670 0.7266; 0.5534 0.2129 0.8021; 0.3338 0.1717 0.9658; 0.4991 0.4352 0.9434; 0.3534 0.4805 0.2856; 0.5098 0.7581 0.2465; 0.3540 0.6674 0.4505; 0.5210 0.9064 0.4548; 0.3119 0.4979 0.6742; 0.5641 0.7749 0.7021; 0.3280 0.6386 0.0383; 0.3821 0.8660 0.9725; 0.6781 0.9865 0.2363; 0.8572 0.2308 0.2529; 0.6663 0.1631 0.4212; 0.8345 0.4140 0.4356; 0.6553 0.0206 0.6434; 0.8189 0.2592 0.6735; 0.6873 0.1603 0.0560; 0.8101 0.3888 0.9817; 0.6396 0.4883 0.1796; 0.8559 0.7782 0.1658; 0.6868 0.6603 0.4272; 0.8364 0.9064 0.5093; 0.6991 0.5210 0.7587; 0.8571 0.7655 0.7371; 0.6514 0.6737 0.0008; 0.7848 0.0194 0.8652"}}, "notes_on_the_results": {"doubts": ["A force of 0.06 eV/Å is left in the top of the route by the layered hexagonal structure."]}, "run_times": ["one route's r²SCAN+rVV10 relaxations and elastic bands in our DFT code, with starts and steps from PET-MAD (96 atoms): 5,051 s on 8 vCPUs (AMD EPYC 9755).", "a search for paths with PET-MAD, and its r²SCAN+rVV10 saddles in our DFT code, 2 runs (96 atoms): 2,806 to 8,460 s each on 16 vCPUs (AMD EPYC 9755).", "r²SCAN+rVV10 single points in our DFT code, with a search for lower electronic states and Bader charges (96 atoms): 479 s on 8 vCPUs (AMD EPYC 9755).", "the phases, bands and saddle relaxed again in r²SCAN, in our DFT code, with steps from PET-MAD (96 atoms): 3,373 s on 8 vCPUs (AMD EPYC 9755).", "r²SCAN single points in our DFT code, with a search for lower electronic states (96 atoms): 198 s on 8 vCPUs (AMD EPYC 9755).", "the phases, bands and saddle relaxed again in PBEsol, in our DFT code, with steps from PET-MAD (96 atoms): 2,076 s on 8 vCPUs (AMD EPYC 9755).", "PBEsol single points in our DFT code, with a search for lower electronic states (96 atoms): 50 s on 8 vCPUs (AMD EPYC 9755).", "the phases, bands and saddle relaxed again in LDA, in our DFT code, with steps from PET-MAD (96 atoms): 2,811 s on 8 vCPUs (AMD EPYC 9755).", "LDA single points in our DFT code, with a search for lower electronic states (96 atoms): 33 s on 8 vCPUs (AMD EPYC 9755).", "HSE06 single points in our DFT code, with a search for lower electronic states (96 atoms): 22 s on one H100.", "r²SCAN+rVV10 single points in our DFT code, with a search for lower electronic states and Berry phases (96 atoms): 1,197 s on 8 vCPUs (AMD EPYC 9755).", "r²SCAN single points in our DFT code, with a search for lower electronic states and Berry phases (96 atoms): 1,435 s on 8 vCPUs (AMD EPYC 9755).", "PBEsol single points in our DFT code, with a search for lower electronic states and Berry phases (96 atoms): 334 s on 8 vCPUs (AMD EPYC 9755).", "LDA single points in our DFT code, with a search for lower electronic states and Berry phases (96 atoms): 261 s on 8 vCPUs (AMD EPYC 9755)."]}